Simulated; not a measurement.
{"formula": "ZnGa2S4", "space_group": "P-42m", "property": "point defect", "of": {"defect": "Li on Zn's site"}, "method": {"name": "r²SCAN supercell at one k-point, searched from several starting structures in PBEsol, corrected for its size, and set against HSE06's band edges", "program": "VASP 6.6.1, with our DFT code for the band edges and the permittivity, and pydefect 0.10.1 for the correction", "known_error": "Twenty-four acceptors' levels were 0.26 eV from measured ones on average, and mostly too deep, and localised holes were up to 0.8 eV too deep; formation energies were 0.5 eV off for Schottky and Frenkel pairs, nearly all in halides, and a like calculation of neutral oxygen vacancies was 0.8 eV off."}, "notes": ["Charges from +1 to −1 were calculated, in a supercell of 56 atoms whose images lie 10.8 Å apart. There, at one mean-value k-point, away from Γ, VASP relaxed ten defect structures with PBEsol, and then, with r²SCAN, the best at each charge that the defect held. A relaxation stops, often at its first step in the second functional, once it is predicted to gain under 4 meV more in the first or 8 meV in the second, and that gain is counted. One that runs out of steps may have up to 50 meV left. The size correction (after Kumagai and Oba) uses a static permittivity of 8.5 to 9.1 by axis.", "The remaining notes are on the crystal's structure and ground state.", "A real form can lie above another if it is made at high pressure or temperature. DFT can also misrank two forms, as r²SCAN puts rutile above anatase, and hcp Co above bcc.", "The gap in r²SCAN is typically 20 to 30% too narrow, by our tests."], "caution": "Some of these results are doubtful; see the notes after them.", "values": {"host_band_gap_eV": 3.17, "stable_charges": [0, -1], "further_charges_may_be_stable": true, "transition_levels": [{"charges": "0/-1", "above_valence_band_eV": 0.78, "below_conduction_band_eV": 2.4, "kind": "hole localised at the defect"}], "formation_energy_with_fermi_level_at_valence_band_top_eV": {"0": 1.11, "-1": 1.89}, "formation_energy_with_fermi_level_in_mid_gap_eV": 0.3, "growth_for_these_energies": {"favours_the_defect": "most", "chemical_potentials_from_elements_at_0_K_eV": {"Li": -2.74, "Zn": -2.11}, "in_equilibrium_with": ["elemental S", "solid Ga₂S₃ from the Materials Project", "solid LiGaS₂ from the Materials Project"]}, "unpaired_electrons": {"0": 1, "-1": 0}, "capture_of_a_carrier": {"charge_before": 0, "captures": "electron", "zero_phonon_line_eV": 2.4, "relaxation_energy_eV": 0.69, "mean_phonon_energy_meV": 29, "huang_rhys_factor": 23.8, "classical_barrier_to_nonradiative_capture_eV": 1.07, "emission_peak_if_radiative_eV": 1.71, "emission_width_at_300_K_eV": 0.47}}, "structure": {"cell": {"a": 5.191, "c": 5.387}, "sites": [["Zn", "1a", 0, 0, 0], ["Ga", "2f", 0.5, 0, 0.5], ["S", "4n", 0.2621, 0.2621, 0.2453]], "relaxed_in": "r²SCAN", "starting_structure": "a calculated one from the Materials Project"}, "ground_state": {"method": "r²SCAN", "program": "our DFT code", "energy_above_hull_meV_per_atom": 9, "magnetic_order": "none"}, "notes_on_the_results": {"notes": ["Aligned by the mean electrostatic potential, HSE06's valence-band top lies 0.42 eV below r²SCAN's, and its conduction-band bottom 0.21 eV above r²SCAN's, whose gap is 2.55 eV with the supercell's settings. Unless it is said below, a deep level stays put while those edges move, so its depth changes by that edge's shift.", "At the level (0/−1) the hole is localised on a pair of S that were 3.90 Å apart. Its energy is taken from the orbital that it empties, in the distorted cell with that orbital filled, since r²SCAN would spread it out, and moves with the valence-band top from r²SCAN to HSE06. It isn't known whether the defect can turn positive, since no starting structure put a second hole into the first one's distortion.", "At a charge of −1, it has 4 S at 2.37 to 2.41 Å, where Zn had 4 S at 2.33 Å. At a charge of 0 the defect has the localised hole. It is shared by two S, which close from 3.90 to 3.29 Å and hold 40% of its orbital each.", "At a charge of 0 the defect can capture an electron from the conduction-band bottom, which frees 2.40 eV. The atoms then move, by 3.6 amu^½ Å in mass-weighted distance, and give 0.69 eV to phonons, so the emission peaks at 1.71 eV. Of that relaxation, 0.13 eV is the correction for the cell's size, mostly for the ions' polarisation beyond it. The motion and its forces are only those within the cell. By the forces that set off that motion, the phonons' mean energy is 29 meV, and so the Huang–Rhys factor is 24. That makes the band 0.33 eV wide at half its height in the cold, and 0.47 eV at 300 K. The two states' parabolas cross 1.1 eV up, which is the classical barrier to capture without light. Any error in HSE06's gap passes into these energies. Stiff modes rule the phonons' mean energy, so the Huang–Rhys factor is a lower bound. In our tests in GaN, this method's emission peaks were 0.15 to 0.9 eV too low.", "With the Fermi level at the valence-band top, the formation energy is 2.12 eV at a charge of +1. By these runs that charge is never stable, and in a larger cell the defect may not keep it.", "With the Fermi level less than 1.29 eV below the conduction-band bottom its energy is below zero, so it would form until it had pushed the Fermi level back.", "Only the nearest neighbours are listed, so longer bonds may be left out. HSE06 often makes so wide a gap too narrow, by a few tenths of an eV or, in the widest, by over 2 eV, so levels may lie further from one edge or both than is given, and one just inside the true gap may be missed. The edges' error also passes into the formation energies of charged states, and of those with a shallow or localised carrier.", "The remaining notes are on the crystal's structure and ground state.", "The crystal lies 9 meV per atom above another structure of this formula, one from the Materials Project in space group I-4."]}, "run_times": {"this_property": ["Our DFT code, r²SCAN single point (7 atoms, 54 k-points): 8 s on 4 vCPUs (Intel Xeon).", "Our DFT code, HSE06 single point with band energies, 2 runs (7 atoms, 54 k-points): 19 s (bands at 1 k-point) and 43 s (bands at 4 k-points) on 16 vCPUs (Intel Xeon).", "Our DFT code, r²SCAN single point with band energies (7 atoms, 128 k-points, bands at 4 k-points): 9 s on 4 vCPUs (Intel Xeon).", "Our DFT code, r²SCAN DFPT Γ-point phonons, permittivity and Born charges with their ground state (7 atoms, 96 k-points, further k-points of its own for the field's response): 44 s on 4 vCPUs (AMD EPYC 9R45).", "pydefect, finite-size charge corrections, 15 runs: 2 to 3 s each on 4 vCPUs, summing to 35 s.", "Its runs, timed or not, include those on the perfect crystal, and any on an element, but not those behind its hull of competing phases."]}}